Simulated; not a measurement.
{"material": "amorphous Mg₁O₀.₇₃N₀.₁₈ on Si", "family": "amorphous insulators on silicon, germanium and other cubic channels", "design": {"channel": "Si", "host": "Mg", "guest": null, "share": 0.2, "nitrogen": 0.2}, "what": "one periodic stack of amorphous Mg₁O₀.₇₃N₀.₁₈ and Si(001), with two interfaces", "formula": "Mg80N18O69Si88", "method": "A stack is periodic, with two abrupt interfaces on Si(001), and has no native oxide, interlayer, hydrogen or fixed charge. The insulator has just enough extra anions to take the electrons of the faces' cut bonds. The insulator was melted and quenched between the faces by the learned potential PET-MAD, with every mass set to 25 u, under restraints that keep the channel whole, its back bonds free of anions, the anions apart and the film unpolarised. Then r²SCAN relaxed it for up to about eight steps at one k-point, with the channel's inner planes held, and lined up the two sides by the potentials at their atoms. The insulator's edges are medians over 6 cells of the glass alone, which PET-MAD quenched and r²SCAN relaxed. They are from PBE0 with 1/ε∞ of exact exchange, in one snapshot of PET-MAD's zero-point and 300 K vibrations. The channel's edges are HSE06's at r²SCAN's lattice, with the valence edge raised as spin–orbit coupling raises r²SCAN's. The code is our DFT code, but for the channel's lattice and spin–orbit shift and the glass's ε∞, which are VASP's.", "check_against_measurements": {"summary": "This method failed its check, against internal photoemission from one group on 12 channels and photoemission from seven groups on silicon. Between channels, a change in the insulator's conduction edge over the channel's valence edge was 0.68 eV off (root mean square), where 0.5 was allowed and predicting no change gives 0.70. A change of insulator was 0.69 eV off for electrons, against 0.64, and 0.87 for holes, against 0.92. Without silica, both were about twice as far off as predicting no change. Against internal photoemission, the conduction edges of insulators other than silica lay 0.5 eV too low on silicon, on average, and 0.5 eV too high on germanium. Barriers for holes were 0.7 eV too high on average, and Al₂O₃'s and HfO₂'s on silicon 0.9 to 2.3 eV too high. Nine of the alloy channels weren't compared, SiGe among them. The channel's gap, which the barrier for electrons subtracts, is unchecked, as are the density, the permittivity and the bonds.", "properties": {}}, "caveats": ["The potential feels no long-range field, and it sets where the ions near the interface end up, and so the interface's dipole. Melting eight pairs again in r²SCAN moved their mean barriers by up to 0.7 eV, and the standard errors leave that out.", "A stack has a gap if r²SCAN gives it over 0.3 eV at its one k-point. The others are averaged in, and the mean is unsound if they are the majority.", "By our own rule, a cell is partly crystallised if its cations' strongest Bragg peak is over half a perfect crystal's. Glassy ones have 0.15 to 0.4 of it, and some lie between.", "The hybrid's gaps of these glasses can miss those of real films by about 2 eV either way. Silica's is 9.9 eV against a measured 8.9 (Afanas'ev and Stesmans, 2000)."], "against_photoemission": "This very pair wasn't compared. In the check's MgO on Si, the insulator's conduction edge over the channel's valence edge is 0.80 eV below one group's measured value, and the barrier for holes is 0.31 eV above what follows from that group's gap of the insulator. Nitrogen moves the valence edge, and this design may miss by another amount.", "this_stack": {"electron_barrier_ev": 0.906, "hole_barrier_ev": 1.794, "r2scan_gap_at_one_k_point_ev": 1.109}, "mean_of_all_stacks": {"electron_barrier_ev": 0.658, "hole_barrier_ev": 2.044, "percent_with_a_gap": 90.0}, "partly_crystallised": false, "strongest_bragg_peak_of_the_cations": 0.249, "mean_atom_of_the_channel_faces": {"bonds_to_insulator_anions": 2.0, "bonds_to_insulator_cations": 0.438, "bonds_along_the_face": 0.0, "share_with_under_four_bonds": 0.0}, "largest_force_left_ev_angstrom": 0.085, "quench_ps": 14.4, "structure_from_learned_potential": {"lattice_angstrom": [[10.88, 0.0, 0.0], [0.0, 10.88, 0.0], [0.0, 0.0, 33.133]], "sites_fractional": [["Si", 0.0113, 0.021, 0.409], ["Si", 0.2223, 0.2417, 0.4061], ["Si", 0.9778, 0.4734, 0.4081], ["Si", 0.2799, 0.768, 0.4158], ["Si", 0.4705, 0.9928, 0.4139], ["Si", 0.7793, 0.2575, 0.4073], ["Si", 0.5257, 0.5027, 0.4151], ["Si", 0.7164, 0.7351, 0.4169], ["Si", 0.1248, 0.3851, 0.3654], ["Si", 0.3725, 0.1293, 0.3698], ["Si", 0.1275, 0.8686, 0.3741], ["Si", 0.3825, 0.6213, 0.3742], ["Si", 0.6338, 0.3749, 0.3698], ["Si", 0.8743, 0.1177, 0.3644], ["Si", 0.6178, 0.8792, 0.3735], ["Si", 0.8657, 0.6276, 0.3736], ["Si", 0.0001, 0.2509, 0.3267], ["Si", 0.247, 0.9977, 0.3297], ["Si", 0.9985, 0.7485, 0.3316], ["Si", 0.2571, 0.5077, 0.3287], ["Si", 0.5026, 0.2521, 0.3295], ["Si", 0.7437, 0.9936, 0.3282], ["Si", 0.4993, 0.7496, 0.3304], ["Si", 0.7509, 0.5034, 0.3284], ["Si", 0.125, 0.125, 0.2873], ["Si", 0.375, 0.375, 0.2873], ["Si", 0.125, 0.625, 0.2873], ["Si", 0.375, 0.875, 0.2873], ["Si", 0.625, 0.125, 0.2873], ["Si", 0.875, 0.375, 0.2873], ["Si", 0.625, 0.625, 0.2873], ["Si", 0.875, 0.875, 0.2873], ["Si", 0.0, 0.0, 0.2463], ["Si", 0.25, 0.25, 0.2463], ["Si", 0.0, 0.5, 0.2463], ["Si", 0.25, 0.75, 0.2463], ["Si", 0.5, 0.0, 0.2463], ["Si", 0.75, 0.25, 0.2463], ["Si", 0.5, 0.5, 0.2463], ["Si", 0.75, 0.75, 0.2463], ["Si", 0.125, 0.375, 0.2052], ["Si", 0.375, 0.125, 0.2052], ["Si", 0.125, 0.875, 0.2052], ["Si", 0.375, 0.625, 0.2052], ["Si", 0.625, 0.375, 0.2052], ["Si", 0.875, 0.125, 0.2052], ["Si", 0.625, 0.875, 0.2052], ["Si", 0.875, 0.625, 0.2052], ["Si", 0.0, 0.25, 0.1642], ["Si", 0.25, 0.0, 0.1642], ["Si", 0.0, 0.75, 0.1642], ["Si", 0.25, 0.5, 0.1642], ["Si", 0.5, 0.25, 0.1642], ["Si", 0.75, 0.0, 0.1642], ["Si", 0.5, 0.75, 0.1642], ["Si", 0.75, 0.5, 0.1642], ["Si", 0.125, 0.125, 0.1231], ["Si", 0.375, 0.375, 0.1231], ["Si", 0.125, 0.625, 0.1231], ["Si", 0.375, 0.875, 0.1231], ["Si", 0.625, 0.125, 0.1231], ["Si", 0.875, 0.375, 0.1231], ["Si", 0.625, 0.625, 0.1231], ["Si", 0.875, 0.875, 0.1231], ["Si", 0.9962, 0.0034, 0.0801], ["Si", 0.2523, 0.2521, 0.0815], ["Si", 0.0009, 0.4988, 0.0823], ["Si", 0.25, 0.7518, 0.0809], ["Si", 0.5009, 0.9973, 0.0812], ["Si", 0.7518, 0.25, 0.0815], ["Si", 0.4962, 0.5004, 0.0834], ["Si", 0.7533, 0.7534, 0.0809], ["Si", 0.1329, 0.3845, 0.0405], ["Si", 0.3766, 0.1242, 0.0405], ["Si", 0.1224, 0.877, 0.0396], ["Si", 0.3785, 0.6241, 0.0407], ["Si", 0.6187, 0.3745, 0.0436], ["Si", 0.8767, 0.1346, 0.0365], ["Si", 0.6311, 0.88, 0.0382], ["Si", 0.8835, 0.6279, 0.041], ["Si", 0.0329, 0.2443, 0.9985], ["Si", 0.2382, 0.0143, 0.9985], ["Si", 0.0239, 0.7315, 0.9964], ["Si", 0.2336, 0.5283, 0.9968], ["Si", 0.5151, 0.2364, 0.0002], ["Si", 0.7274, 0.0317, 0.9955], ["Si", 0.5272, 0.7268, 0.001], ["Si", 0.7324, 0.5158, 0.0073], ["Mg", 0.8809, 0.1334, 0.535], ["Mg", 0.4974, 0.7611, 0.8173], ["Mg", 0.1256, 0.1154, 0.859], ["N", 0.4273, 0.8382, 0.7643], ["O", 0.471, 0.0574, 0.696], ["Mg", 0.0768, 0.6573, 0.9176], ["Mg", 0.4749, 0.7874, 0.5711], ["Mg", 0.1946, 0.6397, 0.6942], ["O", 0.7355, 0.0123, 0.5206], ["O", 0.3807, 0.4515, 0.5997], ["O", 0.4648, 0.7678, 0.9586], ["N", 0.9883, 0.1524, 0.6557], ["O", 0.3586, 0.4071, 0.8754], ["Mg", 0.7104, 0.6676, 0.5985], ["Mg", 0.3504, 0.4034, 0.6597], ["Mg", 0.8781, 0.1099, 0.8588], ["Mg", 0.8731, 0.3664, 0.9266], ["Mg", 0.6005, 0.0575, 0.7413], ["Mg", 0.7509, 0.5949, 0.6934], ["Mg", 0.3323, 0.8084, 0.5076], ["Mg", 0.5493, 0.0239, 0.8423], ["N", 0.862, 0.4305, 0.8071], ["O", 0.0126, 0.5307, 0.453], ["Mg", 0.2953, 0.8906, 0.8775], ["O", 0.1153, 0.1346, 0.4099], ["O", 0.7474, 0.8025, 0.4611], ["Mg", 0.0562, 0.929, 0.4988], ["O", 0.4998, 0.7072, 0.5162], ["O", 0.0152, 0.3013, 0.7314], ["N", 0.1503, 0.6509, 0.9791], ["Mg", 0.9733, 0.5118, 0.8471], ["O", 0.9827, 0.4063, 0.5895], ["O", 0.4317, 0.2397, 0.5144], ["Mg", 0.3547, 0.9203, 0.7114], ["Mg", 0.1054, 0.0601, 0.9328], ["O", 0.5315, 0.406, 0.6683], ["Mg", 0.1694, 0.0587, 0.5643], ["O", 0.4921, 0.9455, 0.5411], ["O", 0.5456, 0.5712, 0.9021], ["Mg", 0.6286, 0.2752, 0.7837], ["Mg", 0.36, 0.1662, 0.7277], ["O", 0.2349, 0.9694, 0.5129], ["O", 0.0738, 0.7919, 0.6221], ["O", 0.6205, 0.4258, 0.7505], ["Mg", 0.5522, 0.7626, 0.9053], ["Mg", 0.8613, 0.8808, 0.9188], ["Mg", 0.6088, 0.7807, 0.7473], ["N", 0.4729, 0.1368, 0.7901], ["O", 0.9638, 0.2879, 0.5114], ["Mg", 0.6153, 0.0697, 0.567], ["O", 0.0185, 0.3018, 0.9533], ["Mg", 0.9736, 0.7259, 0.6638], ["O", 0.5027, 0.1321, 0.8873], ["O", 0.7484, 0.7619, 0.5497], ["O", 0.5884, 0.6573, 0.706], ["Mg", 0.8897, 0.4871, 0.6336], ["O", 0.9536, 0.8934, 0.6885], ["Mg", 0.7559, 0.3769, 0.854], ["Mg", 0.9663, 0.4758, 0.7203], ["Mg", 0.5394, 0.5118, 0.6184], ["N", 0.7615, 0.1744, 0.7476], ["Mg", 0.4425, 0.4392, 0.9282], ["N", 0.9919, 0.9845, 0.5596], ["O", 0.3017, 0.7883, 0.6753], ["O", 0.3799, 0.8781, 0.4281], ["Mg", 0.2841, 0.7786, 0.9531], ["O", 0.5886, 0.362, 0.8348], ["Mg", 0.248, 0.8251, 0.6216], ["Mg", 0.8742, 0.2417, 0.6958], ["O", 0.7263, 0.0131, 0.8505], ["Mg", 0.5516, 0.2439, 0.4683], ["O", 0.2126, 0.1876, 0.9031], ["Mg", 0.044, 0.9774, 0.6372], ["Mg", 0.9134, 0.2745, 0.7802], ["Mg", 0.7881, 0.6701, 0.8547], ["O", 0.2865, 0.748, 0.5672], ["Mg", 0.4508, 0.694, 0.671], ["Mg", 0.7744, 0.0186, 0.463], ["O", 0.2322, 0.734, 0.8969], ["O", 0.763, 0.2172, 0.5732], ["O", 0.9635, 0.7676, 0.9525], ["O", 0.7612, 0.9978, 0.9493], ["O", 0.6355, 0.6235, 0.9878], ["Mg", 0.744, 0.5416, 0.7774], ["Mg", 0.3385, 0.9929, 0.7885], ["N", 0.211, 0.2357, 0.5801], ["O", 0.2796, 0.2498, 0.6795], ["Mg", 0.8484, 0.6906, 0.5067], ["O", 0.1378, 0.7134, 0.747], ["Mg", 0.3014, 0.7002, 0.7721], ["Mg", 0.1199, 0.1843, 0.7014], ["O", 0.4548, 0.2797, 0.9579], ["N", 0.2109, 0.0384, 0.7382], ["O", 0.1073, 0.5028, 0.8859], ["Mg", 0.069, 0.2705, 0.618], ["O", 0.2165, 0.2847, 0.4535], ["O", 0.5019, 0.0612, 0.4565], ["Mg", 0.8158, 0.9161, 0.5689], ["N", 0.6809, 0.7213, 0.8051], ["Mg", 0.7141, 0.5859, 0.9274], ["Mg", 0.3715, 0.1357, 0.9274], ["Mg", 0.9658, 0.7148, 0.7759], ["Mg", 0.8529, 0.9955, 0.7342], ["O", 0.1234, 0.1212, 0.9898], ["O", 0.7108, 0.2075, 0.6611], ["N", 0.9568, 0.9112, 0.7811], ["O", 0.3442, 0.5487, 0.6971], ["O", 0.9689, 0.7, 0.8391], ["O", 0.6215, 0.1376, 0.9844], ["N", 0.7108, 0.4779, 0.6013], ["Mg", 0.8265, 0.1257, 0.6237], ["O", 0.7959, 0.2416, 0.8923], ["Mg", 0.4962, 0.5073, 0.8479], ["N", 0.8999, 0.3435, 0.4246], ["Mg", 0.5955, 0.5651, 0.4933], ["Mg", 0.0385, 0.8715, 0.8417], ["O", 0.6215, 0.6207, 0.4311], ["N", 0.2756, 0.9715, 0.9505], ["Mg", 0.3034, 0.5681, 0.5641], ["O", 0.0085, 0.1745, 0.8202], ["Mg", 0.317, 0.1445, 0.6304], ["O", 0.8636, 0.6205, 0.7389], ["Mg", 0.4464, 0.2579, 0.8473], ["Mg", 0.586, 0.0779, 0.651], ["Mg", 0.781, 0.8906, 0.8102], ["O", 0.2074, 0.9728, 0.8314], ["Mg", 0.8166, 0.3974, 0.5595], ["Mg", 0.3334, 0.3774, 0.4858], ["O", 0.469, 0.868, 0.8641], ["N", 0.9608, 0.0271, 0.4576], ["O", 0.0445, 0.5632, 0.6737], ["Mg", 0.0316, 0.2159, 0.4603], ["N", 0.495, 0.4309, 0.4592], ["O", 0.6978, 0.9137, 0.7207], ["Mg", 0.083, 0.0561, 0.7842], ["Mg", 0.6488, 0.3017, 0.6151], ["Mg", 0.8862, 0.4198, 0.479], ["Mg", 0.088, 0.8848, 0.7302], ["O", 0.8073, 0.6956, 0.648], ["Mg", 0.1868, 0.3637, 0.9143], ["Mg", 0.6742, 0.1188, 0.91], ["Mg", 0.7636, 0.869, 0.6652], ["O", 0.8222, 0.4246, 0.6861], ["O", 0.2444, 0.7221, 0.4612], ["O", 0.2251, 0.9978, 0.6192], ["Mg", 0.1043, 0.3579, 0.5459], ["O", 0.7155, 0.1908, 0.4471], ["O", 0.3746, 0.6208, 0.8207], ["O", 0.2176, 0.4859, 0.5198], ["O", 0.7761, 0.4548, 0.9654], ["Mg", 0.3922, 0.0624, 0.507], ["Mg", 0.1275, 0.6138, 0.4868], ["Mg", 0.2654, 0.5742, 0.8666], ["O", 0.7337, 0.7548, 0.9041], ["Mg", 0.5017, 0.506, 0.719], ["Mg", 0.0676, 0.8023, 0.5656], ["O", 0.8301, 0.5117, 0.8882], ["O", 0.2848, 0.4618, 0.9561], ["O", 0.4971, 0.1786, 0.6057], ["O", 0.5251, 0.6911, 0.6168], ["Mg", 0.6672, 0.3334, 0.7009], ["N", 0.7105, 0.9746, 0.617], ["Mg", 0.6293, 0.8505, 0.512], ["N", 0.9976, 0.9902, 0.8887], ["O", 0.0231, 0.7405, 0.5128], ["O", 0.775, 0.5196, 0.5082], ["Mg", 0.3868, 0.2876, 0.5697]]}, "structure_after_r2scan": {"lattice_angstrom": [[10.88, 0.0, 0.0], [0.0, 10.88, 0.0], [0.0, 0.0, 33.133]], "sites_fractional": [["Si", 0.0106, 0.0168, 0.4083], ["Si", 0.2216, 0.2368, 0.4051], ["Si", 0.9772, 0.4704, 0.4076], ["Si", 0.2792, 0.7647, 0.4146], ["Si", 0.4707, 0.9881, 0.4126], ["Si", 0.7787, 0.2542, 0.4069], ["Si", 0.5256, 0.4999, 0.4142], ["Si", 0.7165, 0.7306, 0.416], ["Si", 0.1251, 0.3831, 0.3653], ["Si", 0.3733, 0.1269, 0.3693], ["Si", 0.127, 0.8658, 0.3737], ["Si", 0.3821, 0.618, 0.3738], ["Si", 0.6339, 0.3725, 0.3696], ["Si", 0.8736, 0.1148, 0.3641], ["Si", 0.6187, 0.876, 0.3731], ["Si", 0.8662, 0.6252, 0.3733], ["Si", 0.9993, 0.25, 0.3266], ["Si", 0.2463, 0.9964, 0.3294], ["Si", 0.9978, 0.7471, 0.3309], ["Si", 0.2559, 0.506, 0.3281], ["Si", 0.5022, 0.2511, 0.3291], ["Si", 0.743, 0.9923, 0.3276], ["Si", 0.4982, 0.7479, 0.3299], ["Si", 0.7504, 0.5019, 0.3282], ["Si", 0.125, 0.125, 0.2873], ["Si", 0.375, 0.375, 0.2873], ["Si", 0.125, 0.625, 0.2873], ["Si", 0.375, 0.875, 0.2873], ["Si", 0.625, 0.125, 0.2873], ["Si", 0.875, 0.375, 0.2873], ["Si", 0.625, 0.625, 0.2873], ["Si", 0.875, 0.875, 0.2873], ["Si", 0.0, 0.0, 0.2463], ["Si", 0.25, 0.25, 0.2463], ["Si", 0.0, 0.5, 0.2463], ["Si", 0.25, 0.75, 0.2463], ["Si", 0.5, 0.0, 0.2463], ["Si", 0.75, 0.25, 0.2463], ["Si", 0.5, 0.5, 0.2463], ["Si", 0.75, 0.75, 0.2463], ["Si", 0.125, 0.375, 0.2052], ["Si", 0.375, 0.125, 0.2052], ["Si", 0.125, 0.875, 0.2052], ["Si", 0.375, 0.625, 0.2052], ["Si", 0.625, 0.375, 0.2052], ["Si", 0.875, 0.125, 0.2052], ["Si", 0.625, 0.875, 0.2052], ["Si", 0.875, 0.625, 0.2052], ["Si", 0.0, 0.25, 0.1642], ["Si", 0.25, 0.0, 0.1642], ["Si", 0.0, 0.75, 0.1642], ["Si", 0.25, 0.5, 0.1642], ["Si", 0.5, 0.25, 0.1642], ["Si", 0.75, 0.0, 0.1642], ["Si", 0.5, 0.75, 0.1642], ["Si", 0.75, 0.5, 0.1642], ["Si", 0.125, 0.125, 0.1231], ["Si", 0.375, 0.375, 0.1231], ["Si", 0.125, 0.625, 0.1231], ["Si", 0.375, 0.875, 0.1231], ["Si", 0.625, 0.125, 0.1231], ["Si", 0.875, 0.375, 0.1231], ["Si", 0.625, 0.625, 0.1231], ["Si", 0.875, 0.875, 0.1231], ["Si", 0.9968, 0.0031, 0.0804], ["Si", 0.2523, 0.2516, 0.0816], ["Si", 0.0008, 0.4985, 0.0824], ["Si", 0.25, 0.7506, 0.081], ["Si", 0.5007, 0.9973, 0.0813], ["Si", 0.7516, 0.2494, 0.0816], ["Si", 0.4963, 0.5003, 0.0836], ["Si", 0.7531, 0.7529, 0.0811], ["Si", 0.1322, 0.383, 0.0407], ["Si", 0.3752, 0.1227, 0.0404], ["Si", 0.1217, 0.8754, 0.0397], ["Si", 0.3774, 0.622, 0.0406], ["Si", 0.618, 0.3738, 0.0438], ["Si", 0.8766, 0.1337, 0.0366], ["Si", 0.6291, 0.8784, 0.0384], ["Si", 0.8824, 0.627, 0.0411], ["Si", 0.0325, 0.2429, 0.9987], ["Si", 0.2365, 0.0126, 0.9985], ["Si", 0.0234, 0.7294, 0.9968], ["Si", 0.2328, 0.525, 0.997], ["Si", 0.5144, 0.2356, 0.0006], ["Si", 0.7274, 0.0296, 0.9966], ["Si", 0.5259, 0.7251, 0.0011], ["Si", 0.7315, 0.5146, 0.0074], ["Mg", 0.8816, 0.1256, 0.5344], ["Mg", 0.4966, 0.7569, 0.8177], ["Mg", 0.1198, 0.1081, 0.8589], ["N", 0.4252, 0.8323, 0.7644], ["O", 0.4717, 0.0478, 0.696], ["Mg", 0.0759, 0.6524, 0.9186], ["Mg", 0.4729, 0.7819, 0.5702], ["Mg", 0.1942, 0.6277, 0.6944], ["O", 0.7355, 0.0046, 0.5198], ["O", 0.3834, 0.4437, 0.5971], ["O", 0.4639, 0.7659, 0.9584], ["N", 0.9886, 0.143, 0.6545], ["O", 0.3566, 0.4026, 0.8755], ["Mg", 0.7103, 0.6608, 0.5976], ["Mg", 0.351, 0.3909, 0.6566], ["Mg", 0.87, 0.1012, 0.8591], ["Mg", 0.8713, 0.3642, 0.9267], ["Mg", 0.599, 0.0491, 0.7417], ["Mg", 0.7481, 0.585, 0.6929], ["Mg", 0.3328, 0.8032, 0.5063], ["Mg", 0.551, 0.0201, 0.8436], ["N", 0.8599, 0.4226, 0.8067], ["O", 0.0104, 0.5266, 0.4527], ["Mg", 0.2928, 0.8849, 0.8776], ["O", 0.1154, 0.1293, 0.4091], ["O", 0.7481, 0.7958, 0.4604], ["Mg", 0.0547, 0.9227, 0.4979], ["O", 0.4982, 0.7, 0.5156], ["O", 0.0142, 0.2913, 0.7308], ["N", 0.1484, 0.6472, 0.9798], ["Mg", 0.9696, 0.5068, 0.8469], ["O", 0.9822, 0.3983, 0.5889], ["O", 0.432, 0.2341, 0.5131], ["Mg", 0.3533, 0.9121, 0.7113], ["Mg", 0.1009, 0.0522, 0.9327], ["O", 0.5331, 0.3921, 0.6663], ["Mg", 0.1691, 0.051, 0.5632], ["O", 0.4916, 0.9391, 0.5397], ["O", 0.5432, 0.568, 0.9022], ["Mg", 0.6256, 0.2679, 0.7837], ["Mg", 0.3599, 0.1581, 0.7264], ["O", 0.2347, 0.9633, 0.5114], ["O", 0.0712, 0.7829, 0.621], ["O", 0.6163, 0.4171, 0.7497], ["Mg", 0.5506, 0.76, 0.9054], ["Mg", 0.8585, 0.8764, 0.9195], ["Mg", 0.6031, 0.7697, 0.7467], ["N", 0.4712, 0.1317, 0.7903], ["O", 0.9636, 0.2815, 0.5106], ["Mg", 0.6156, 0.0629, 0.5661], ["O", 0.0176, 0.3007, 0.9534], ["Mg", 0.9728, 0.717, 0.663], ["O", 0.5023, 0.1287, 0.8885], ["O", 0.7481, 0.7538, 0.5485], ["O", 0.5845, 0.6476, 0.7048], ["Mg", 0.8873, 0.4789, 0.6331], ["O", 0.9516, 0.8855, 0.6876], ["Mg", 0.7536, 0.3705, 0.8538], ["Mg", 0.9633, 0.4663, 0.7199], ["Mg", 0.5396, 0.5051, 0.6175], ["N", 0.7583, 0.1694, 0.746], ["Mg", 0.4392, 0.4372, 0.9283], ["N", 0.9918, 0.9774, 0.5588], ["O", 0.2986, 0.7798, 0.6753], ["O", 0.3785, 0.875, 0.4269], ["Mg", 0.2824, 0.7763, 0.9541], ["O", 0.5863, 0.3566, 0.8348], ["Mg", 0.2456, 0.8145, 0.6213], ["Mg", 0.8745, 0.2332, 0.6944], ["O", 0.7263, 0.0037, 0.8441], ["Mg", 0.5507, 0.2399, 0.4668], ["O", 0.2082, 0.1823, 0.9026], ["Mg", 0.0431, 0.9685, 0.6359], ["Mg", 0.9098, 0.2662, 0.7798], ["Mg", 0.7841, 0.6663, 0.8544], ["O", 0.2841, 0.7412, 0.5661], ["Mg", 0.4476, 0.6856, 0.6698], ["Mg", 0.7737, 0.0145, 0.4623], ["O", 0.231, 0.7286, 0.8977], ["O", 0.763, 0.2092, 0.5727], ["O", 0.9624, 0.7647, 0.9529], ["O", 0.7593, 0.9952, 0.9501], ["O", 0.6346, 0.6222, 0.9879], ["Mg", 0.7408, 0.5336, 0.7773], ["Mg", 0.3378, 0.988, 0.7886], ["N", 0.2106, 0.228, 0.5793], ["O", 0.2794, 0.2395, 0.678], ["Mg", 0.8478, 0.6835, 0.5053], ["O", 0.1379, 0.704, 0.747], ["Mg", 0.2972, 0.6996, 0.7743], ["Mg", 0.1194, 0.1748, 0.7005], ["O", 0.4564, 0.277, 0.9574], ["N", 0.2096, 0.0303, 0.7375], ["O", 0.1035, 0.4985, 0.8863], ["Mg", 0.069, 0.263, 0.6174], ["O", 0.2169, 0.2799, 0.4525], ["O", 0.5024, 0.0564, 0.4552], ["Mg", 0.8156, 0.9073, 0.5679], ["N", 0.6773, 0.7102, 0.8043], ["Mg", 0.7117, 0.5825, 0.9273], ["Mg", 0.3667, 0.1318, 0.9275], ["Mg", 0.9639, 0.706, 0.775], ["Mg", 0.8522, 0.9895, 0.7332], ["O", 0.1218, 0.1193, 0.9893], ["O", 0.7116, 0.197, 0.6602], ["N", 0.9565, 0.9023, 0.7795], ["O", 0.344, 0.5367, 0.6926], ["O", 0.9643, 0.6937, 0.8378], ["O", 0.6235, 0.1388, 0.9839], ["N", 0.7111, 0.4715, 0.6007], ["Mg", 0.8257, 0.1157, 0.6228], ["O", 0.791, 0.2365, 0.8934], ["Mg", 0.4947, 0.5028, 0.8479], ["N", 0.9006, 0.3395, 0.4233], ["Mg", 0.595, 0.5585, 0.4929], ["Mg", 0.0317, 0.8659, 0.841], ["O", 0.6216, 0.6167, 0.4301], ["N", 0.2722, 0.9684, 0.9504], ["Mg", 0.3073, 0.5624, 0.562], ["O", 0.003, 0.1642, 0.8196], ["Mg", 0.3149, 0.1349, 0.6288], ["O", 0.8608, 0.6113, 0.7384], ["Mg", 0.4441, 0.2527, 0.8473], ["Mg", 0.5853, 0.0692, 0.6503], ["Mg", 0.7783, 0.8795, 0.8061], ["O", 0.2045, 0.9665, 0.8311], ["Mg", 0.8154, 0.3889, 0.5591], ["Mg", 0.3335, 0.3729, 0.4848], ["O", 0.4671, 0.8647, 0.8642], ["N", 0.96, 0.0234, 0.4569], ["O", 0.0428, 0.5544, 0.6735], ["Mg", 0.0315, 0.2111, 0.4594], ["N", 0.4949, 0.4263, 0.4581], ["O", 0.6972, 0.9037, 0.7219], ["Mg", 0.0808, 0.0477, 0.7836], ["Mg", 0.6484, 0.2958, 0.6158], ["Mg", 0.8848, 0.4129, 0.4783], ["Mg", 0.086, 0.8763, 0.7296], ["O", 0.8058, 0.6866, 0.6476], ["Mg", 0.1813, 0.3583, 0.9149], ["Mg", 0.6643, 0.1304, 0.9174], ["Mg", 0.7621, 0.8597, 0.6652], ["O", 0.8207, 0.4146, 0.6856], ["O", 0.2437, 0.7171, 0.4599], ["O", 0.2253, 0.9872, 0.6179], ["Mg", 0.1049, 0.3516, 0.5453], ["O", 0.7164, 0.1886, 0.4472], ["O", 0.3714, 0.6174, 0.8218], ["O", 0.2177, 0.4799, 0.5188], ["O", 0.7751, 0.453, 0.9655], ["Mg", 0.3923, 0.0568, 0.5058], ["Mg", 0.1274, 0.6084, 0.486], ["Mg", 0.2633, 0.5687, 0.8677], ["O", 0.7316, 0.7508, 0.9041], ["Mg", 0.4994, 0.4939, 0.7165], ["Mg", 0.0688, 0.7952, 0.5645], ["O", 0.8264, 0.5064, 0.8877], ["O", 0.2815, 0.4577, 0.956], ["O", 0.4957, 0.1695, 0.6049], ["O", 0.5231, 0.6846, 0.6158], ["Mg", 0.6672, 0.3193, 0.7015], ["N", 0.7092, 0.964, 0.6162], ["Mg", 0.6297, 0.8434, 0.5111], ["N", 0.9934, 0.9835, 0.8885], ["O", 0.0221, 0.7343, 0.5119], ["O", 0.7735, 0.5126, 0.5073], ["Mg", 0.3868, 0.2788, 0.5685]]}, "definitions": "The barrier for holes is the channel's valence edge less the insulator's, and that for electrons is the insulator's conduction edge less the channel's. By our own rule, the glass's valence edge passes over one filled level for every 20 anions, which in oxides usually puts it 0.2 to 0.7 eV under the highest, and with nitrogen can put it further. Its conduction edge passes over up to as many empty levels that are spread over fewer than ten atoms.", "run_times": ["r²SCAN and HSE06 on the channel's crystal in our DFT code (8 atoms): 26 s on 16 vCPUs (Intel Xeon).", "melt, quench and vibrations of the glass with PET-MAD, 6 runs (136 atoms): 2,658 to 3,147 s each on 4 vCPUs (AMD EPYC).", "r²SCAN relaxation of the glass in our DFT code, 6 runs (136 atoms): 67 to 724 s each on 16 vCPUs (AMD EPYC, Intel Xeon).", "levels of the glass in our DFT code, once with HSE06 and twice with dielectric-dependent PBE0, 6 runs (136 atoms): 313 to 885 s each on 16 vCPUs (AMD EPYC, Intel Xeon).", "melt and quench of the insulator on the channel with PET-MAD, 10 runs (255 atoms): 695 to 2,372 s each on 16 vCPUs (AMD EPYC, Intel Xeon).", "r²SCAN relaxation of the stack in our DFT code, 10 runs (255 atoms): 102 to 274 s each on 16 vCPUs (AMD EPYC, Intel Xeon)."]}